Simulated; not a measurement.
{"material": "amorphous Si₀.₆Zn₀.₄O₁.₆ on GaN", "family": "amorphous insulators on GaN and silicon carbide", "design": {"channel": "GaN", "host": "Si", "guest": "Zn", "share": 0.4, "nitrogen": 0}, "what": "one periodic stack of amorphous Si₀.₆Zn₀.₄O₁.₆ and GaN(0001), with two interfaces", "formula": "Ga120Zn20H18N120O89Si30", "method": "Quenched from the melt with the learned potential PET-MAD, and partly relaxed in r²SCAN with the channel's inner planes held. The barriers use this stack's line-up, HSE06 edges for the channel, and dielectric-dependent PBE0 edges for the vibrating glass. The channel is two mirrored halves, whose backs are capped with hydrogen and face each other across a gap.", "check_against_measurements": {"summary": "Barriers for holes were compared with 18 photoemission values from three groups, mostly of simple oxides on GaN. A change of insulator within one group's values was 0.63 eV off, against 1.03 eV for predicting no change, but among the metal oxides alone it was hardly better than predicting no change. Barriers for electrons failed the same check (1.6 eV off, no better than no change), and oxynitrides, the interface's own dipole and the other properties are unchecked.", "properties": {"barrier for holes": {"bar": "missed, with an error in a change of 0.63 eV, where 0.5 was allowed and predicting no change gives 1.03", "least_change_taken_as_resolved": "0.65 eV"}}, "failed": {"barrier for electrons": "an error in a change of 1.63 eV, against a bar of 0.50 and 1.60 for predicting no change"}}, "known_limit": "Against 12 measured cases on GaN and SiC, ten of this method's conduction edges were within about 0.8 eV, as often high as low. MgO's was about 3 eV too low, and that of an oxide of Al and Ti 1.5 eV too high. So a change in the barrier for electrons between insulators was no better than predicting none.", "caveats": ["By our own rule, a cell is partly crystallised if its cations' strongest Bragg peak is over half a perfect crystal's. Glassy ones have 0.15 to 0.4 of it, and some lie between.", "The hybrid's gaps of these glasses can miss those of real films by about 2 eV either way. Silica's is 9.9 eV against a measured 8.9 (Afanas'ev and Stesmans, 2000), and MgO's barriers on GaN are 2.3 eV for holes and 0.1 for electrons, against a measured 1.2 and 2.8 (Supardan and colleagues, 2019)."], "against_photoemission": "This very pair wasn't compared. In the check's SiO₂ on GaN, the barrier for holes is within 0.1 eV of the median of 2 series of measurements (whose values span 1.2 eV). This design may miss by another amount.", "quench_ps": 14.1, "partly_crystallised": false, "strongest_bragg_peak_of_the_cations": 0.182, "barriers_ev": {"electrons": 2.677, "holes": 1.188}, "r2scan_gap_at_one_k_point_ev": 1.796, "largest_force_left_ev_angstrom": 0.054, "structure_from_learned_potential": {"lattice_angstrom": [[9.567, 5.524, 0.0], [-9.567, 5.524, 0.0], [0.0, 0.0, 49.144]], "sites_fractional": [["Ga", 0.0, 0.506, 0.5713], ["Ga", 0.1672, 0.837, 0.5689], ["Ga", 0.0004, 0.9982, 0.5705], ["Ga", 0.167, 0.3354, 0.5718], ["Ga", 0.3352, 0.6643, 0.5724], ["Ga", 0.3357, 0.1693, 0.5649], ["Ga", 0.5098, 0.5041, 0.5733], ["Ga", 0.6648, 0.8312, 0.5709], ["Ga", 0.5027, 0.001, 0.5695], ["Ga", 0.6783, 0.333, 0.5712], ["Ga", 0.834, 0.6723, 0.5696], ["Ga", 0.8313, 0.1666, 0.5717], ["N", 0.17, 0.6693, 0.5584], ["N", 0.3369, 0.0032, 0.5571], ["N", 0.1678, 0.1683, 0.5577], ["N", 0.3388, 0.4983, 0.5594], ["N", 0.4973, 0.8307, 0.5576], ["N", 0.5073, 0.3347, 0.5597], ["N", 0.6649, 0.6683, 0.557], ["N", 0.8347, 0.9996, 0.5583], ["N", 0.6688, 0.1659, 0.5565], ["N", 0.8347, 0.5055, 0.5573], ["N", 0.0017, 0.8358, 0.5566], ["N", 0.9985, 0.3356, 0.5591], ["Ga", 0.1674, 0.6663, 0.5184], ["Ga", 0.3342, 0.9993, 0.517], ["Ga", 0.1652, 0.167, 0.5175], ["Ga", 0.3347, 0.5002, 0.519], ["Ga", 0.4994, 0.8321, 0.5182], ["Ga", 0.5032, 0.3359, 0.5181], ["Ga", 0.666, 0.6671, 0.5179], ["Ga", 0.8329, 0.9997, 0.5184], ["Ga", 0.6675, 0.1667, 0.5176], ["Ga", 0.8339, 0.501, 0.518], ["Ga", 0.9996, 0.8334, 0.5174], ["Ga", 0.9991, 0.3334, 0.5187], ["N", 0.0, 0.5, 0.5051], ["N", 0.1667, 0.8333, 0.5051], ["N", 0.0, 0.0, 0.5051], ["N", 0.1667, 0.3333, 0.5051], ["N", 0.3333, 0.6667, 0.5051], ["N", 0.3333, 0.1667, 0.5051], ["N", 0.5, 0.5, 0.5051], ["N", 0.6667, 0.8333, 0.5051], ["N", 0.5, 0.0, 0.5051], ["N", 0.6667, 0.3333, 0.5051], ["N", 0.8333, 0.6667, 0.5051], ["N", 0.8333, 0.1667, 0.5051], ["Ga", 0.0, 0.5, 0.4652], ["Ga", 0.1667, 0.8333, 0.4652], ["Ga", 0.0, 0.0, 0.4652], ["Ga", 0.1667, 0.3333, 0.4652], ["Ga", 0.3333, 0.6667, 0.4652], ["Ga", 0.3333, 0.1667, 0.4652], ["Ga", 0.5, 0.5, 0.4652], ["Ga", 0.6667, 0.8333, 0.4652], ["Ga", 0.5, 0.0, 0.4652], ["Ga", 0.6667, 0.3333, 0.4652], ["Ga", 0.8333, 0.6667, 0.4652], ["Ga", 0.8333, 0.1667, 0.4652], ["N", 0.1667, 0.6667, 0.4522], ["N", 0.3333, 1.0, 0.4522], ["N", 0.1667, 0.1667, 0.4522], ["N", 0.3333, 0.5, 0.4522], ["N", 0.5, 0.8333, 0.4522], ["N", 0.5, 0.3333, 0.4522], ["N", 0.6667, 0.6667, 0.4522], ["N", 0.8333, 1.0, 0.4522], ["N", 0.6667, 0.1667, 0.4522], ["N", 0.8333, 0.5, 0.4522], ["N", 0.0, 0.8333, 0.4522], ["N", 1.0, 0.3333, 0.4522], ["Ga", 0.1667, 0.6667, 0.4124], ["Ga", 0.3333, 1.0, 0.4124], ["Ga", 0.1667, 0.1667, 0.4124], ["Ga", 0.3333, 0.5, 0.4124], ["Ga", 0.5, 0.8333, 0.4124], ["Ga", 0.5, 0.3333, 0.4124], ["Ga", 0.6667, 0.6667, 0.4124], ["Ga", 0.8333, 1.0, 0.4124], ["Ga", 0.6667, 0.1667, 0.4124], ["Ga", 0.8333, 0.5, 0.4124], ["Ga", 0.0, 0.8333, 0.4124], ["Ga", 1.0, 0.3333, 0.4124], ["N", 0.0, 0.5, 0.3994], ["N", 0.1667, 0.8333, 0.3994], ["N", 0.0, 0.0, 0.3994], ["N", 0.1667, 0.3333, 0.3994], ["N", 0.3333, 0.6667, 0.3994], ["N", 0.3333, 0.1667, 0.3994], ["N", 0.5, 0.5, 0.3994], ["N", 0.6667, 0.8333, 0.3994], ["N", 0.5, 0.0, 0.3994], ["N", 0.6667, 0.3333, 0.3994], ["N", 0.8333, 0.6667, 0.3994], ["N", 0.8333, 0.1667, 0.3994], ["Ga", 0.0, 0.5, 0.3595], ["Ga", 0.1667, 0.8333, 0.3595], ["Ga", 0.0, 0.0, 0.3595], ["Ga", 0.1667, 0.3333, 0.3595], ["Ga", 0.3333, 0.6667, 0.3595], ["Ga", 0.3333, 0.1667, 0.3595], ["Ga", 0.5, 0.5, 0.3595], ["Ga", 0.6667, 0.8333, 0.3595], ["Ga", 0.5, 0.0, 0.3595], ["Ga", 0.6667, 0.3333, 0.3595], ["Ga", 0.8333, 0.6667, 0.3595], ["Ga", 0.8333, 0.1667, 0.3595], ["N", 0.1667, 0.6667, 0.3465], ["N", 0.3333, 1.0, 0.3465], ["N", 0.1667, 0.1667, 0.3465], ["N", 0.3333, 0.5, 0.3465], ["N", 0.5, 0.8333, 0.3465], ["N", 0.5, 0.3333, 0.3465], ["N", 0.6667, 0.6667, 0.3465], ["N", 0.8333, 1.0, 0.3465], ["N", 0.6667, 0.1667, 0.3465], ["N", 0.8333, 0.5, 0.3465], ["N", 0.0, 0.8333, 0.3465], ["N", 1.0, 0.3333, 0.3465], ["H", 0.3333, 1.0, 0.3258], ["H", 0.1667, 0.1667, 0.3258], ["H", 0.3333, 0.5, 0.3258], ["H", 0.5, 0.8333, 0.3258], ["H", 0.6667, 0.6667, 0.3258], ["H", 0.6667, 0.1667, 0.3258], ["H", 0.8333, 0.5, 0.3258], ["H", 0.0, 0.8333, 0.3258], ["H", 1.0, 0.3333, 0.3258], ["Ga", 0.9971, 0.493, 0.0008], ["Ga", 0.1679, 0.8317, 0.001], ["Ga", 0.9989, 0.9978, 0.0029], ["Ga", 0.1698, 0.3334, 0.0012], ["Ga", 0.3282, 0.662, 0.0001], ["Ga", 0.326, 0.1605, 0.9991], ["Ga", 0.5017, 0.4991, 0.9999], ["Ga", 0.6682, 0.8316, 0.0016], ["Ga", 0.4982, 0.9954, 0.9998], ["Ga", 0.6591, 0.3278, 0.9973], ["Ga", 0.8345, 0.6648, 0.9975], ["Ga", 0.8333, 0.1638, 0.0007], ["N", 0.163, 0.6619, 0.0135], ["N", 0.3336, 1.0, 0.0132], ["N", 0.1651, 0.1645, 0.0138], ["N", 0.3364, 0.5026, 0.0135], ["N", 0.4979, 0.8271, 0.0128], ["N", 0.494, 0.3265, 0.0121], ["N", 0.6701, 0.6658, 0.0131], ["N", 0.8331, 0.9988, 0.0144], ["N", 0.6653, 0.164, 0.0119], ["N", 0.8288, 0.4944, 0.0113], ["N", 0.0004, 0.8308, 0.0128], ["N", 0.9999, 0.3282, 0.0136], ["Ga", 0.1664, 0.666, 0.0531], ["Ga", 0.3337, 0.0007, 0.0528], ["Ga", 0.1674, 0.1669, 0.0533], ["Ga", 0.3346, 0.5011, 0.053], ["Ga", 0.4996, 0.8323, 0.0528], ["Ga", 0.4994, 0.3321, 0.0521], ["Ga", 0.6675, 0.6663, 0.0526], ["Ga", 0.8332, 0.0002, 0.0537], ["Ga", 0.6663, 0.1668, 0.0522], ["Ga", 0.832, 0.4992, 0.0519], ["Ga", 0.9996, 0.8319, 0.0528], ["Ga", 0.0001, 0.3325, 0.0531], ["N", 0.0, 0.5, 0.0659], ["N", 0.1667, 0.8333, 0.0659], ["N", 0.0, 0.0, 0.0659], ["N", 0.1667, 0.3333, 0.0659], ["N", 0.3333, 0.6667, 0.0659], ["N", 0.3333, 0.1667, 0.0659], ["N", 0.5, 0.5, 0.0659], ["N", 0.6667, 0.8333, 0.0659], ["N", 0.5, 0.0, 0.0659], ["N", 0.6667, 0.3333, 0.0659], ["N", 0.8333, 0.6667, 0.0659], ["N", 0.8333, 0.1667, 0.0659], ["Ga", 0.0, 0.5, 0.1057], ["Ga", 0.1667, 0.8333, 0.1057], ["Ga", 0.0, 0.0, 0.1057], ["Ga", 0.1667, 0.3333, 0.1057], ["Ga", 0.3333, 0.6667, 0.1057], ["Ga", 0.3333, 0.1667, 0.1057], ["Ga", 0.5, 0.5, 0.1057], ["Ga", 0.6667, 0.8333, 0.1057], ["Ga", 0.5, 0.0, 0.1057], ["Ga", 0.6667, 0.3333, 0.1057], ["Ga", 0.8333, 0.6667, 0.1057], ["Ga", 0.8333, 0.1667, 0.1057], ["N", 0.1667, 0.6667, 0.1187], ["N", 0.3333, 1.0, 0.1187], ["N", 0.1667, 0.1667, 0.1187], ["N", 0.3333, 0.5, 0.1187], ["N", 0.5, 0.8333, 0.1187], ["N", 0.5, 0.3333, 0.1187], ["N", 0.6667, 0.6667, 0.1187], ["N", 0.8333, 1.0, 0.1187], ["N", 0.6667, 0.1667, 0.1187], ["N", 0.8333, 0.5, 0.1187], ["N", 0.0, 0.8333, 0.1187], ["N", 1.0, 0.3333, 0.1187], ["Ga", 0.1667, 0.6667, 0.1585], ["Ga", 0.3333, 1.0, 0.1585], ["Ga", 0.1667, 0.1667, 0.1585], ["Ga", 0.3333, 0.5, 0.1585], ["Ga", 0.5, 0.8333, 0.1585], ["Ga", 0.5, 0.3333, 0.1585], ["Ga", 0.6667, 0.6667, 0.1585], ["Ga", 0.8333, 1.0, 0.1585], ["Ga", 0.6667, 0.1667, 0.1585], ["Ga", 0.8333, 0.5, 0.1585], ["Ga", 0.0, 0.8333, 0.1585], ["Ga", 1.0, 0.3333, 0.1585], ["N", 0.0, 0.5, 0.1716], ["N", 0.1667, 0.8333, 0.1716], ["N", 0.0, 0.0, 0.1716], ["N", 0.1667, 0.3333, 0.1716], ["N", 0.3333, 0.6667, 0.1716], ["N", 0.3333, 0.1667, 0.1716], ["N", 0.5, 0.5, 0.1716], ["N", 0.6667, 0.8333, 0.1716], ["N", 0.5, 0.0, 0.1716], ["N", 0.6667, 0.3333, 0.1716], ["N", 0.8333, 0.6667, 0.1716], ["N", 0.8333, 0.1667, 0.1716], ["Ga", 0.0, 0.5, 0.2114], ["Ga", 0.1667, 0.8333, 0.2114], ["Ga", 0.0, 0.0, 0.2114], ["Ga", 0.1667, 0.3333, 0.2114], ["Ga", 0.3333, 0.6667, 0.2114], ["Ga", 0.3333, 0.1667, 0.2114], ["Ga", 0.5, 0.5, 0.2114], ["Ga", 0.6667, 0.8333, 0.2114], ["Ga", 0.5, 0.0, 0.2114], ["Ga", 0.6667, 0.3333, 0.2114], ["Ga", 0.8333, 0.6667, 0.2114], ["Ga", 0.8333, 0.1667, 0.2114], ["N", 0.1667, 0.6667, 0.2244], ["N", 0.3333, 1.0, 0.2244], ["N", 0.1667, 0.1667, 0.2244], ["N", 0.3333, 0.5, 0.2244], ["N", 0.5, 0.8333, 0.2244], ["N", 0.5, 0.3333, 0.2244], ["N", 0.6667, 0.6667, 0.2244], ["N", 0.8333, 1.0, 0.2244], ["N", 0.6667, 0.1667, 0.2244], ["N", 0.8333, 0.5, 0.2244], ["N", 0.0, 0.8333, 0.2244], ["N", 1.0, 0.3333, 0.2244], ["H", 0.3333, 1.0, 0.2452], ["H", 0.1667, 0.1667, 0.2452], ["H", 0.3333, 0.5, 0.2452], ["H", 0.5, 0.8333, 0.2452], ["H", 0.6667, 0.6667, 0.2452], ["H", 0.6667, 0.1667, 0.2452], ["H", 0.8333, 0.5, 0.2452], ["H", 0.0, 0.8333, 0.2452], ["H", 1.0, 0.3333, 0.2452], ["O", 0.9411, 0.3507, 0.7027], ["Zn", 0.1923, 0.7065, 0.624], ["O", 0.1783, 0.4594, 0.9226], ["O", 0.5315, 0.0157, 0.6061], ["O", 0.4938, 0.7405, 0.8296], ["O", 0.6594, 0.0212, 0.8292], ["Si", 0.1431, 0.5825, 0.7908], ["Si", 0.422, 0.3614, 0.7239], ["O", 0.7904, 0.4509, 0.7655], ["Si", 0.8704, 0.8381, 0.8326], ["O", 0.7458, 0.91, 0.7522], ["O", 0.118, 0.9458, 0.924], ["O", 0.1757, 0.9402, 0.693], ["O", 0.4567, 0.0118, 0.6856], ["O", 0.4075, 0.1358, 0.8909], ["O", 0.3793, 0.401, 0.9196], ["O", 0.6822, 0.671, 0.6534], ["O", 0.2757, 0.4337, 0.6669], ["O", 0.4693, 0.946, 0.9641], ["O", 0.0153, 0.8451, 0.7536], ["O", 0.7205, 0.1834, 0.6775], ["O", 0.6799, 0.3962, 0.8854], ["O", 0.2615, 0.0484, 0.8463], ["Si", 0.653, 0.994, 0.6186], ["O", 0.0303, 0.0095, 0.6079], ["O", 0.8229, 0.7066, 0.6052], ["Si", 0.3255, 0.8358, 0.9498], ["O", 0.0108, 0.9864, 0.8275], ["Zn", 0.6775, 0.6716, 0.9465], ["Si", 0.8868, 0.266, 0.672], ["O", 0.6169, 0.6671, 0.9077], ["O", 0.2555, 0.0976, 0.6375], ["O", 0.9576, 0.1821, 0.6618], ["O", 0.756, 0.8602, 0.8499], ["O", 0.8572, 0.3249, 0.9075], ["O", 0.7942, 0.7671, 0.8042], ["O", 0.8179, 0.8408, 0.7055], ["Si", 0.7715, 0.9452, 0.7209], ["O", 0.2837, 0.6653, 0.9598], ["O", 0.131, 0.1906, 0.9246], ["Zn", 0.0008, 0.7436, 0.9345], ["Si", 0.1536, 0.8576, 0.7693], ["O", 0.3144, 0.6438, 0.6098], ["Si", 0.8388, 0.0028, 0.951], ["O", 0.5641, 0.8783, 0.8762], ["O", 0.9956, 0.0196, 0.9636], ["O", 0.6888, 0.6168, 0.7578], ["Si", 0.8569, 0.4424, 0.6259], ["O", 0.1763, 0.8682, 0.6058], ["Si", 0.7054, 0.6013, 0.6264], ["O", 0.0007, 0.5476, 0.6086], ["O", 0.0319, 0.8488, 0.6486], ["Si", 0.9772, 0.6893, 0.8727], ["O", 0.2847, 0.9127, 0.7497], ["Si", 0.6155, 0.8788, 0.8459], ["O", 0.0905, 0.6323, 0.9226], ["Si", 0.3765, 0.3538, 0.8231], ["O", 0.3436, 0.4018, 0.7473], ["Zn", 0.5625, 0.7476, 0.6454], ["O", 0.1504, 0.3215, 0.6084], ["Si", 0.6766, 0.1762, 0.8325], ["O", 0.1895, 0.8348, 0.9638], ["Zn", 0.6962, 0.8711, 0.8978], ["O", 0.6242, 0.9595, 0.651], ["Si", 0.8156, 0.3775, 0.8805], ["O", 0.8423, 0.987, 0.9195], ["O", 0.537, 0.505, 0.9639], ["O", 0.4164, 0.3183, 0.8531], ["O", 0.2814, 0.5521, 0.7158], ["O", 0.9931, 0.4375, 0.7912], ["Si", 0.3705, 0.5495, 0.6891], ["O", 0.2879, 0.148, 0.9607], ["Zn", 0.2594, 0.9568, 0.8976], ["Si", 0.6018, 0.0192, 0.681], ["O", 0.7555, 0.3264, 0.6042], ["O", 0.0046, 0.4598, 0.9641], ["O", 0.8961, 0.7009, 0.8994], ["Zn", 0.8337, 0.8166, 0.7658], ["Zn", 0.2648, 0.4762, 0.6313], ["O", 0.8486, 0.6834, 0.9604], ["Si", 0.4125, 0.1704, 0.8594], ["O", 0.3249, 0.4654, 0.8285], ["O", 0.1446, 0.79, 0.8745], ["Zn", 0.7004, 0.5635, 0.8951], ["O", 0.811, 0.1139, 0.609], ["Si", 0.6962, 0.4864, 0.7454], ["O", 0.7678, 0.5067, 0.6392], ["Si", 0.3383, 0.6108, 0.8373], ["Zn", 0.9949, 0.8517, 0.7153], ["Zn", 0.485, 0.3313, 0.9438], ["O", 0.901, 0.1087, 0.7177], ["O", 0.2177, 0.6228, 0.8207], ["O", 0.8286, 0.137, 0.9627], ["Zn", 0.4238, 0.5573, 0.8955], ["O", 0.7306, 0.2513, 0.8029], ["Zn", 0.7723, 0.2804, 0.9404], ["Si", 0.1755, 0.0497, 0.8198], ["O", 0.1838, 0.9569, 0.7956], ["Si", 0.1288, 0.5445, 0.9428], ["O", 0.5433, 0.3509, 0.7403], ["O", 0.945, 0.529, 0.8691], ["O", 0.4566, 0.701, 0.6765], ["Si", 0.9372, 0.2556, 0.7305], ["O", 0.6379, 0.8434, 0.6085], ["O", 0.9845, 0.6932, 0.6921], ["O", 0.6326, 0.2972, 0.9599], ["Si", 0.1262, 0.9587, 0.6252], ["O", 0.5552, 0.5144, 0.6099], ["O", 0.3407, 0.8491, 0.9175], ["Zn", 0.288, 0.1341, 0.6743], ["O", 0.7127, 0.8557, 0.9643], ["O", 0.3309, 0.2232, 0.707], ["O", 0.4852, 0.5023, 0.7026], ["Si", 0.1063, 0.8031, 0.6723], ["Si", 0.1401, 0.0725, 0.9425], ["O", 0.5072, 0.4156, 0.8033], ["O", 0.2484, 0.5636, 0.7699], ["O", 0.3167, 0.6037, 0.8708], ["Si", 0.2442, 0.4687, 0.7445], ["Zn", 0.2305, 0.6921, 0.8911], ["O", 0.2205, 0.3631, 0.9659], ["O", 0.7883, 0.2673, 0.8557], ["Zn", 0.3452, 0.9665, 0.7157], ["O", 0.0887, 0.3362, 0.7431], ["O", 0.5286, 0.1616, 0.8403], ["O", 0.8298, 0.2501, 0.7532], ["Zn", 0.9022, 0.5038, 0.6991], ["O", 0.7567, 0.5263, 0.7143], ["O", 0.915, 0.3986, 0.6526], ["O", 0.1125, 0.7026, 0.7807], ["Si", 0.2285, 0.3519, 0.9337], ["Zn", 0.6393, 0.5913, 0.7968], ["O", 0.2001, 0.745, 0.6605], ["O", 0.6432, 0.9445, 0.7045], ["Zn", 0.6977, 0.6445, 0.6929], ["Si", 0.8355, 0.3459, 0.7794], ["O", 0.2441, 0.212, 0.8107], ["Zn", 0.0054, 0.1601, 0.6267], ["O", 0.9074, 0.7297, 0.8474]]}, "structure_after_r2scan": {"lattice_angstrom": [[9.567, 5.524, 0.0], [-9.567, 5.524, 0.0], [0.0, 0.0, 49.144]], "sites_fractional": [["Ga", 0.9995, 0.5074, 0.5723], ["Ga", 0.1656, 0.8381, 0.5694], ["Ga", 0.9978, 0.9983, 0.5706], ["Ga", 0.168, 0.3373, 0.5727], ["Ga", 0.3334, 0.6653, 0.5727], ["Ga", 0.3344, 0.1692, 0.5659], ["Ga", 0.5085, 0.5054, 0.5738], ["Ga", 0.6638, 0.8324, 0.5711], ["Ga", 0.5016, 0.0015, 0.5696], ["Ga", 0.6776, 0.3335, 0.5717], ["Ga", 0.8327, 0.6724, 0.5699], ["Ga", 0.8304, 0.1668, 0.5723], ["N", 0.168, 0.6703, 0.5585], ["N", 0.3359, 0.0036, 0.5572], ["N", 0.1667, 0.1689, 0.5581], ["N", 0.3384, 0.4994, 0.5594], ["N", 0.4966, 0.8314, 0.5576], ["N", 0.5065, 0.3356, 0.5602], ["N", 0.6639, 0.669, 0.5572], ["N", 0.833, 0.0007, 0.5583], ["N", 0.6688, 0.1673, 0.5567], ["N", 0.8343, 0.5057, 0.5576], ["N", 0.9999, 0.836, 0.5567], ["N", 0.9985, 0.3366, 0.5598], ["Ga", 0.167, 0.6665, 0.5186], ["Ga", 0.334, 0.9995, 0.5173], ["Ga", 0.1652, 0.1672, 0.5179], ["Ga", 0.3346, 0.5003, 0.5193], ["Ga", 0.4992, 0.8322, 0.5183], ["Ga", 0.503, 0.3359, 0.5185], ["Ga", 0.6659, 0.6672, 0.5181], ["Ga", 0.8327, 0.9999, 0.5185], ["Ga", 0.6677, 0.167, 0.5178], ["Ga", 0.8341, 0.5011, 0.5183], ["Ga", 0.9994, 0.8334, 0.5176], ["Ga", 0.9992, 0.3337, 0.5192], ["N", 0.0, 0.5, 0.5051], ["N", 0.1667, 0.8333, 0.5051], ["N", 0.0, 0.0, 0.5051], ["N", 0.1667, 0.3333, 0.5051], ["N", 0.3333, 0.6667, 0.5051], ["N", 0.3333, 0.1667, 0.5051], ["N", 0.5, 0.5, 0.5051], ["N", 0.6667, 0.8333, 0.5051], ["N", 0.5, 0.0, 0.5051], ["N", 0.6667, 0.3333, 0.5051], ["N", 0.8333, 0.6667, 0.5051], ["N", 0.8333, 0.1667, 0.5051], ["Ga", 0.0, 0.5, 0.4652], ["Ga", 0.1667, 0.8333, 0.4652], ["Ga", 0.0, 0.0, 0.4652], ["Ga", 0.1667, 0.3333, 0.4652], ["Ga", 0.3333, 0.6667, 0.4652], ["Ga", 0.3333, 0.1667, 0.4652], ["Ga", 0.5, 0.5, 0.4652], ["Ga", 0.6667, 0.8333, 0.4652], ["Ga", 0.5, 0.0, 0.4652], ["Ga", 0.6667, 0.3333, 0.4652], ["Ga", 0.8333, 0.6667, 0.4652], ["Ga", 0.8333, 0.1667, 0.4652], ["N", 0.1667, 0.6667, 0.4522], ["N", 0.3333, 1.0, 0.4522], ["N", 0.1667, 0.1667, 0.4522], ["N", 0.3333, 0.5, 0.4522], ["N", 0.5, 0.8333, 0.4522], ["N", 0.5, 0.3333, 0.4522], ["N", 0.6667, 0.6667, 0.4522], ["N", 0.8333, 1.0, 0.4522], ["N", 0.6667, 0.1667, 0.4522], ["N", 0.8333, 0.5, 0.4522], ["N", 0.0, 0.8333, 0.4522], ["N", 1.0, 0.3333, 0.4522], ["Ga", 0.1667, 0.6667, 0.4124], ["Ga", 0.3333, 1.0, 0.4124], ["Ga", 0.1667, 0.1667, 0.4124], ["Ga", 0.3333, 0.5, 0.4124], ["Ga", 0.5, 0.8333, 0.4124], ["Ga", 0.5, 0.3333, 0.4124], ["Ga", 0.6667, 0.6667, 0.4124], ["Ga", 0.8333, 1.0, 0.4124], ["Ga", 0.6667, 0.1667, 0.4124], ["Ga", 0.8333, 0.5, 0.4124], ["Ga", 0.0, 0.8333, 0.4124], ["Ga", 1.0, 0.3333, 0.4124], ["N", 0.0, 0.5, 0.3994], ["N", 0.1667, 0.8333, 0.3994], ["N", 0.0, 0.0, 0.3994], ["N", 0.1667, 0.3333, 0.3994], ["N", 0.3333, 0.6667, 0.3994], ["N", 0.3333, 0.1667, 0.3994], ["N", 0.5, 0.5, 0.3994], ["N", 0.6667, 0.8333, 0.3994], ["N", 0.5, 0.0, 0.3994], ["N", 0.6667, 0.3333, 0.3994], ["N", 0.8333, 0.6667, 0.3994], ["N", 0.8333, 0.1667, 0.3994], ["Ga", 0.0, 0.5, 0.3595], ["Ga", 0.1667, 0.8333, 0.3595], ["Ga", 0.0, 0.0, 0.3595], ["Ga", 0.1667, 0.3333, 0.3595], ["Ga", 0.3333, 0.6667, 0.3595], ["Ga", 0.3333, 0.1667, 0.3595], ["Ga", 0.5, 0.5, 0.3595], ["Ga", 0.6667, 0.8333, 0.3595], ["Ga", 0.5, 0.0, 0.3595], ["Ga", 0.6667, 0.3333, 0.3595], ["Ga", 0.8333, 0.6667, 0.3595], ["Ga", 0.8333, 0.1667, 0.3595], ["N", 0.1667, 0.6667, 0.3465], ["N", 0.3333, 1.0, 0.3465], ["N", 0.1667, 0.1667, 0.3465], ["N", 0.3333, 0.5, 0.3465], ["N", 0.5, 0.8333, 0.3465], ["N", 0.5, 0.3333, 0.3465], ["N", 0.6667, 0.6667, 0.3465], ["N", 0.8333, 1.0, 0.3465], ["N", 0.6667, 0.1667, 0.3465], ["N", 0.8333, 0.5, 0.3465], ["N", 0.0, 0.8333, 0.3465], ["N", 1.0, 0.3333, 0.3465], ["H", 0.3333, 1.0, 0.3258], ["H", 0.1667, 0.1667, 0.3258], ["H", 0.3333, 0.5, 0.3258], ["H", 0.5, 0.8333, 0.3258], ["H", 0.6667, 0.6667, 0.3258], ["H", 0.6667, 0.1667, 0.3258], ["H", 0.8333, 0.5, 0.3258], ["H", 0.0, 0.8333, 0.3258], ["H", 1.0, 0.3333, 0.3258], ["Ga", 0.9984, 0.4951, 0.0004], ["Ga", 0.1684, 0.8335, 0.0009], ["Ga", 0.9995, 0.9998, 0.0027], ["Ga", 0.171, 0.3355, 0.0009], ["Ga", 0.3289, 0.664, 0.9997], ["Ga", 0.3265, 0.1624, 0.9989], ["Ga", 0.5024, 0.5002, 0.9993], ["Ga", 0.6686, 0.8329, 0.0015], ["Ga", 0.4982, 0.997, 0.9999], ["Ga", 0.6598, 0.3294, 0.997], ["Ga", 0.8347, 0.6666, 0.9972], ["Ga", 0.8334, 0.1651, 0.0006], ["N", 0.1641, 0.6637, 0.0134], ["N", 0.3339, 0.0017, 0.0133], ["N", 0.1656, 0.1666, 0.0137], ["N", 0.3376, 0.5046, 0.0133], ["N", 0.4984, 0.8286, 0.0128], ["N", 0.4949, 0.3281, 0.012], ["N", 0.6704, 0.6671, 0.013], ["N", 0.8337, 0.0003, 0.0143], ["N", 0.6658, 0.1654, 0.012], ["N", 0.83, 0.4963, 0.0112], ["N", 0.0009, 0.8327, 0.0127], ["N", 0.0007, 0.3299, 0.0134], ["Ga", 0.1665, 0.6661, 0.0529], ["Ga", 0.3337, 0.0011, 0.0527], ["Ga", 0.1674, 0.1672, 0.0531], ["Ga", 0.3349, 0.5015, 0.0527], ["Ga", 0.4995, 0.8323, 0.0527], ["Ga", 0.4994, 0.3323, 0.0519], ["Ga", 0.6675, 0.6664, 0.0524], ["Ga", 0.8332, 0.0003, 0.0535], ["Ga", 0.6663, 0.1671, 0.0521], ["Ga", 0.8321, 0.4995, 0.0516], ["Ga", 0.9995, 0.8322, 0.0526], ["Ga", 0.0002, 0.3328, 0.0529], ["N", 0.0, 0.5, 0.0659], ["N", 0.1667, 0.8333, 0.0659], ["N", 0.0, 0.0, 0.0659], ["N", 0.1667, 0.3333, 0.0659], ["N", 0.3333, 0.6667, 0.0659], ["N", 0.3333, 0.1667, 0.0659], ["N", 0.5, 0.5, 0.0659], ["N", 0.6667, 0.8333, 0.0659], ["N", 0.5, 0.0, 0.0659], ["N", 0.6667, 0.3333, 0.0659], ["N", 0.8333, 0.6667, 0.0659], ["N", 0.8333, 0.1667, 0.0659], ["Ga", 0.0, 0.5, 0.1057], ["Ga", 0.1667, 0.8333, 0.1057], ["Ga", 0.0, 0.0, 0.1057], ["Ga", 0.1667, 0.3333, 0.1057], ["Ga", 0.3333, 0.6667, 0.1057], ["Ga", 0.3333, 0.1667, 0.1057], ["Ga", 0.5, 0.5, 0.1057], ["Ga", 0.6667, 0.8333, 0.1057], ["Ga", 0.5, 0.0, 0.1057], ["Ga", 0.6667, 0.3333, 0.1057], ["Ga", 0.8333, 0.6667, 0.1057], ["Ga", 0.8333, 0.1667, 0.1057], ["N", 0.1667, 0.6667, 0.1187], ["N", 0.3333, 1.0, 0.1187], ["N", 0.1667, 0.1667, 0.1187], ["N", 0.3333, 0.5, 0.1187], ["N", 0.5, 0.8333, 0.1187], ["N", 0.5, 0.3333, 0.1187], ["N", 0.6667, 0.6667, 0.1187], ["N", 0.8333, 1.0, 0.1187], ["N", 0.6667, 0.1667, 0.1187], ["N", 0.8333, 0.5, 0.1187], ["N", 0.0, 0.8333, 0.1187], ["N", 1.0, 0.3333, 0.1187], ["Ga", 0.1667, 0.6667, 0.1585], ["Ga", 0.3333, 1.0, 0.1585], ["Ga", 0.1667, 0.1667, 0.1585], ["Ga", 0.3333, 0.5, 0.1585], ["Ga", 0.5, 0.8333, 0.1585], ["Ga", 0.5, 0.3333, 0.1585], ["Ga", 0.6667, 0.6667, 0.1585], ["Ga", 0.8333, 1.0, 0.1585], ["Ga", 0.6667, 0.1667, 0.1585], ["Ga", 0.8333, 0.5, 0.1585], ["Ga", 0.0, 0.8333, 0.1585], ["Ga", 1.0, 0.3333, 0.1585], ["N", 0.0, 0.5, 0.1716], ["N", 0.1667, 0.8333, 0.1716], ["N", 0.0, 0.0, 0.1716], ["N", 0.1667, 0.3333, 0.1716], ["N", 0.3333, 0.6667, 0.1716], ["N", 0.3333, 0.1667, 0.1716], ["N", 0.5, 0.5, 0.1716], ["N", 0.6667, 0.8333, 0.1716], ["N", 0.5, 0.0, 0.1716], ["N", 0.6667, 0.3333, 0.1716], ["N", 0.8333, 0.6667, 0.1716], ["N", 0.8333, 0.1667, 0.1716], ["Ga", 0.0, 0.5, 0.2114], ["Ga", 0.1667, 0.8333, 0.2114], ["Ga", 0.0, 0.0, 0.2114], ["Ga", 0.1667, 0.3333, 0.2114], ["Ga", 0.3333, 0.6667, 0.2114], ["Ga", 0.3333, 0.1667, 0.2114], ["Ga", 0.5, 0.5, 0.2114], ["Ga", 0.6667, 0.8333, 0.2114], ["Ga", 0.5, 0.0, 0.2114], ["Ga", 0.6667, 0.3333, 0.2114], ["Ga", 0.8333, 0.6667, 0.2114], ["Ga", 0.8333, 0.1667, 0.2114], ["N", 0.1667, 0.6667, 0.2244], ["N", 0.3333, 1.0, 0.2244], ["N", 0.1667, 0.1667, 0.2244], ["N", 0.3333, 0.5, 0.2244], ["N", 0.5, 0.8333, 0.2244], ["N", 0.5, 0.3333, 0.2244], ["N", 0.6667, 0.6667, 0.2244], ["N", 0.8333, 1.0, 0.2244], ["N", 0.6667, 0.1667, 0.2244], ["N", 0.8333, 0.5, 0.2244], ["N", 0.0, 0.8333, 0.2244], ["N", 1.0, 0.3333, 0.2244], ["H", 0.3333, 1.0, 0.2452], ["H", 0.1667, 0.1667, 0.2452], ["H", 0.3333, 0.5, 0.2452], ["H", 0.5, 0.8333, 0.2452], ["H", 0.6667, 0.6667, 0.2452], ["H", 0.6667, 0.1667, 0.2452], ["H", 0.8333, 0.5, 0.2452], ["H", 0.0, 0.8333, 0.2452], ["H", 1.0, 0.3333, 0.2452], ["O", 0.9445, 0.3553, 0.7035], ["Zn", 0.1949, 0.709, 0.6252], ["O", 0.1837, 0.4663, 0.9221], ["O", 0.5289, 0.0166, 0.606], ["O", 0.5053, 0.7581, 0.8295], ["O", 0.6638, 0.039, 0.8289], ["Si", 0.1595, 0.5997, 0.7878], ["Si", 0.4375, 0.3646, 0.7251], ["O", 0.8101, 0.4689, 0.7651], ["Si", 0.8774, 0.8559, 0.8329], ["O", 0.7404, 0.9107, 0.7517], ["O", 0.1204, 0.9526, 0.924], ["O", 0.1743, 0.9682, 0.6914], ["O", 0.4591, 0.0122, 0.6885], ["O", 0.4146, 0.1523, 0.8927], ["O", 0.3819, 0.4048, 0.919], ["O", 0.6835, 0.679, 0.6542], ["O", 0.2695, 0.3596, 0.6683], ["O", 0.4681, 0.9494, 0.9643], ["O", 0.0241, 0.8652, 0.7553], ["O", 0.7234, 0.1775, 0.6791], ["O", 0.684, 0.4029, 0.8875], ["O", 0.2703, 0.0655, 0.8482], ["Si", 0.6502, 0.9952, 0.6188], ["O", 0.0155, 0.0036, 0.608], ["O", 0.8184, 0.7036, 0.6055], ["Si", 0.3255, 0.8403, 0.9495], ["O", 0.0201, 0.0028, 0.8283], ["Zn", 0.6781, 0.6753, 0.9455], ["Si", 0.8878, 0.2687, 0.6731], ["O", 0.6143, 0.6719, 0.9068], ["O", 0.2384, 0.1037, 0.6372], ["O", 0.9642, 0.1912, 0.6622], ["O", 0.7645, 0.8812, 0.8502], ["O", 0.8707, 0.3414, 0.9082], ["O", 0.8006, 0.7831, 0.8047], ["O", 0.8293, 0.8466, 0.7063], ["Si", 0.7701, 0.9427, 0.7204], ["O", 0.2844, 0.67, 0.9595], ["O", 0.1319, 0.1969, 0.9249], ["Zn", 0.004, 0.7503, 0.9346], ["Si", 0.1681, 0.8817, 0.7694], ["O", 0.3083, 0.6412, 0.6094], ["Si", 0.8381, 0.005, 0.9507], ["O", 0.5707, 0.8972, 0.876], ["O", 0.9952, 0.0232, 0.9635], ["O", 0.7007, 0.6282, 0.7581], ["Si", 0.8523, 0.4448, 0.627], ["O", 0.1724, 0.8731, 0.606], ["Si", 0.7018, 0.604, 0.6272], ["O", 0.9968, 0.5485, 0.6097], ["O", 0.0267, 0.8472, 0.649], ["Si", 0.9799, 0.7028, 0.873], ["O", 0.2951, 0.9571, 0.7493], ["Si", 0.6228, 0.8978, 0.8457], ["O", 0.0937, 0.6391, 0.9222], ["Si", 0.3894, 0.3683, 0.8237], ["O", 0.3541, 0.4057, 0.7472], ["Zn", 0.5618, 0.7527, 0.6462], ["O", 0.1594, 0.3268, 0.6095], ["Si", 0.6846, 0.1948, 0.8331], ["O", 0.189, 0.8377, 0.9638], ["Zn", 0.6989, 0.8758, 0.8967], ["O", 0.6126, 0.9542, 0.6511], ["Si", 0.8225, 0.3896, 0.8814], ["O", 0.8429, 0.9896, 0.9193], ["O", 0.5418, 0.5068, 0.9634], ["O", 0.4226, 0.3362, 0.8548], ["O", 0.2763, 0.5265, 0.7114], ["O", 0.0094, 0.4557, 0.7904], ["Si", 0.3576, 0.5006, 0.6862], ["O", 0.2858, 0.1502, 0.961], ["Zn", 0.2641, 0.9694, 0.8974], ["Si", 0.5986, 0.0164, 0.682], ["O", 0.7493, 0.3295, 0.6053], ["O", 0.0074, 0.4643, 0.9637], ["O", 0.8978, 0.7117, 0.8998], ["Zn", 0.8414, 0.8321, 0.7663], ["Zn", 0.2873, 0.4764, 0.6325], ["O", 0.8501, 0.6888, 0.9603], ["Si", 0.4216, 0.189, 0.861], ["O", 0.3409, 0.4833, 0.8274], ["O", 0.1477, 0.8016, 0.8747], ["Zn", 0.7035, 0.573, 0.8944], ["O", 0.8088, 0.1171, 0.6098], ["Si", 0.7136, 0.5019, 0.7454], ["O", 0.763, 0.5093, 0.6405], ["Si", 0.3498, 0.6268, 0.836], ["Zn", 0.0119, 0.8697, 0.7169], ["Zn", 0.4938, 0.3373, 0.9415], ["O", 0.8911, 0.1097, 0.7174], ["O", 0.2353, 0.64, 0.8175], ["O", 0.8283, 0.1392, 0.9626], ["Zn", 0.4214, 0.5575, 0.8939], ["O", 0.7451, 0.2755, 0.8041], ["Zn", 0.7789, 0.2869, 0.9404], ["Si", 0.1853, 0.0633, 0.8212], ["O", 0.1916, 0.964, 0.7981], ["Si", 0.1306, 0.5493, 0.942], ["O", 0.5621, 0.3626, 0.7414], ["O", 0.9456, 0.542, 0.8692], ["O", 0.3966, 0.6173, 0.6627], ["Si", 0.939, 0.2576, 0.7311], ["O", 0.6377, 0.8463, 0.6085], ["O", 0.0129, 0.7112, 0.6946], ["O", 0.6364, 0.3006, 0.9595], ["Si", 0.1169, 0.9588, 0.6254], ["O", 0.5489, 0.5195, 0.611], ["O", 0.3422, 0.8574, 0.9174], ["Zn", 0.2604, 0.1752, 0.6733], ["O", 0.7127, 0.8582, 0.9642], ["O", 0.3521, 0.2206, 0.7088], ["O", 0.492, 0.4958, 0.7014], ["Si", 0.1195, 0.8251, 0.6728], ["Si", 0.1405, 0.078, 0.9425], ["O", 0.5246, 0.4267, 0.8052], ["O", 0.2536, 0.57, 0.7656], ["O", 0.3212, 0.6155, 0.8695], ["Si", 0.2474, 0.4636, 0.7424], ["Zn", 0.2349, 0.7025, 0.8903], ["O", 0.2245, 0.3709, 0.9658], ["O", 0.7949, 0.2788, 0.857], ["Zn", 0.3529, 0.0363, 0.7154], ["O", 0.0938, 0.3268, 0.7426], ["O", 0.5379, 0.1836, 0.8413], ["O", 0.8396, 0.2591, 0.7547], ["Zn", 0.9242, 0.5205, 0.7001], ["O", 0.7716, 0.5381, 0.7141], ["O", 0.9084, 0.3998, 0.6539], ["O", 0.1359, 0.7235, 0.7772], ["Si", 0.2326, 0.3583, 0.9335], ["Zn", 0.6524, 0.6026, 0.7971], ["O", 0.2207, 0.7783, 0.6599], ["O", 0.6396, 0.9241, 0.7017], ["Zn", 0.7191, 0.6543, 0.6923], ["Si", 0.8498, 0.3622, 0.7798], ["O", 0.2573, 0.2257, 0.8115], ["Zn", 0.0113, 0.1641, 0.6274], ["O", 0.9098, 0.7453, 0.8482]]}, "definitions": "The barrier for holes is the channel's valence edge less the insulator's, and that for electrons is the insulator's conduction edge less the channel's. By our own rule, the glass's valence edge passes over one filled level for every 20 anions, which in oxides usually puts it 0.2 to 0.7 eV under the highest, and with nitrogen can put it further. Its conduction edge passes over up to as many empty levels that are spread over fewer than ten atoms.", "run_times": ["r²SCAN and HSE06 on the channel's crystal (4 atoms): 11 s on 16 vCPUs (Intel Xeon).", "melt, quench and vibrations of the glass with PET-MAD, 6 runs (122 atoms): 2,697 to 2,878 s each on 4 vCPUs (AMD EPYC).", "r²SCAN relaxation of the glass in the DFT code, 6 runs (122 atoms): 126 to 571 s each on 16 vCPUs (AMD EPYC).", "levels of the glass in the DFT code, once with HSE06 and twice with dielectric-dependent PBE0, 6 runs (122 atoms): 327 to 567 s each on 16 vCPUs (AMD EPYC, Intel Xeon).", "melt and quench of the insulator on the channel with PET-MAD, 10 runs (307 atoms): 1,372 to 2,188 s each on 16 vCPUs (AMD EPYC, Intel Xeon).", "r²SCAN relaxation of the stack in the DFT code, 10 runs (397 atoms): 341 to 829 s each on 16 vCPUs (AMD EPYC, Intel Xeon)."]}